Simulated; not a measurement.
{"formula": "FeBON", "space_group": "P4/nmm", "property": "altermagnetism and spin splitting", "method": {"name": "r²SCAN", "program": "dft", "known_error": "Its classing of a given order agreed with a second analysis for all 137 antiferromagnets in our tests, so it is as sure as the calculated order and structure."}, "notes": ["These values belong to the calculated collinear order, which may well not be the real one, and another order would have others.", "In the calculated order, spins are opposed in all of the Fe–Fe pairs at 2.29 Å and in none at 3.23 Å. The real crystal's pattern can be another.", "The remaining notes are on the crystal's structure and ground state.", "A non-collinear magnetic order, of which none was calculated, may be lower.", "r²SCAN can give a metal moments that are too large, or that the real one lacks, and can choose the wrong order."], "values": {"is_altermagnet": false, "largest_spin_moment_within_a_sphere_μB": 1.96}, "structure": {"origin_choice": 2, "cell": {"a": 3.235, "c": 6.351}, "sites": [["Fe", "2a", 0.75, 0.25, 0], ["B", "2c", 0.25, 0.25, 0.4012], ["O", "2b", 0.75, 0.25, 0.5], ["N", "2c", 0.25, 0.25, 0.1709]], "relaxed_in": "r²SCAN", "starting_structure": "a calculated one from the Open Quantum Materials Database"}, "ground_state": {"method": "r²SCAN", "program": "dft", "energy_above_hull_meV_per_atom": 812, "magnetic_order": "antiferromagnetic"}, "notes_on_the_results": {"notes": ["It isn't an altermagnet, since an inversion takes one spin's atoms to the other's, which makes the two spins' bands the same at every k-point. None of the orders that were searched is one."]}}